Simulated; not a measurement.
{"formula": "CaLaCuS3", "space_group": "Pnma", "property": "band gap", "method": {"name": "HSE06, without phonons or spin–orbit coupling, but for the values that name the coupling", "program": "dft", "known_error": "In our tests on 80 compounds of Cu or Ag, HSE06 missed the measured gap by 0.35 eV on average, and was usually too narrow."}, "structure": {"cell": {"a": 11.117, "b": 4.007, "c": 11.462}, "sites": [["Ca", "4c", 0.1759, 0.25, 0.0106], ["La", "4c", 0.0128, 0.25, 0.6831], ["Cu", "4c", 0.2543, 0.25, 0.287], ["S", "4c", 0.1202, 0.25, 0.4421], ["S", "4c", 0.2807, 0.25, 0.6883], ["S", "4c", 0.4446, 0.25, 0.3673]], "relaxed_in": "r²SCAN", "starting_structure": "a calculated one from the Open Quantum Materials Database"}, "values": {"band_gap_eV": 1.93, "gap_type": "direct", "valence_top_at": "Γ", "conduction_bottom_at": "Γ", "least_direct_gap_eV": 1.93, "band_gap_with_spin_orbit_eV": 1.93}, "ground_state": {"method": "r²SCAN", "program": "dft", "energy_above_hull_meV_per_atom": 25, "band_gap_eV": 1.33, "magnetic_order": "none"}, "notes_on_the_results": {"notes": ["Spin–orbit coupling doesn't change the gap in r²SCAN on this structure, and so is taken not to change HSE06's."]}, "run_times": {"this_property": ["HSE06 single point with band energies (24 atoms, 32 k-points, bands at 1 k-point): 45 s on 32 vCPUs (AMD EPYC).", "r²SCAN+SOC single point with band energies (24 atoms, 20 k-points, with a search for the band edges over many further k-points): 47 s on 16 vCPUs (AMD EPYC).", "Together these used 37 vCPU-minutes.", "Of these, the runs added for a study of the band edges with spin–orbit coupling (methods run: r²SCAN+SOC) used 13 vCPU-minutes.", "A calculation may also rest on runs that weren't added for it."]}}